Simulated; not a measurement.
{"formula": "Ca3Cu2Zn2P4", "space_group": "P-3m1", "property": "Bader charges", "method": {"name": "r²SCAN, with Bader's analysis of the density", "program": "our DFT code", "known_error": "In our tests on over 100 crystals, our DFT code's and VASP's mean charges of an element differed by 0.01 e in the median, and by about 0.3 e at most, in perchlorates, where our DFT code's match a calculation with all the electrons."}, "notes": ["A Bader charge is not an oxidation state: in a salt it's usually smaller, and in an alloy it also counts how the atoms share the space.", "Our own script averages the atoms' charges, and gives any maximum of the density on a bond between two like atoms of a non-metal or metalloid to those atoms."], "caution": "The crystal's structure or ground state is in some doubt; see the notes after the results.", "structure": {"cell": {"a": 4.014, "c": 14.676}, "sites": [["Ca", "1a", 0, 0, 0], ["Ca", "2c", 0, 0, 0.268], ["Cu", "2d", "1/3", "2/3", 0.1352], ["Zn", "2d", "1/3", "2/3", 0.5621], ["P", "2d", "1/3", "2/3", 0.3904], ["P", "2d", "1/3", "2/3", 0.8658]], "relaxed_in": "r²SCAN", "starting_structure": "a measured one from the Crystallography Open Database"}, "values": {"mean_charges_e": {"Ca": 1.44, "Cu": -0.08, "Zn": 0.63, "P": -1.36}, "mean_basin_volumes_Å3": {"Ca": 13.2, "Cu": 16.0, "Zn": 14.0, "P": 26.3}}, "ground_state": {"method": "r²SCAN", "program": "our DFT code", "energy_above_hull_meV_per_atom": 0, "magnetic_order": "none"}, "notes_on_the_results": {"notes": ["The remaining notes are on the crystal's structure and ground state.", "In r²SCAN, a gap as narrow as this crystal's is often half the real one, or less."]}, "run_times": {"this_property": ["Our DFT code, r²SCAN single point with Bader charges (11 atoms, 225 k-points): 10 s on 4 vCPUs (AMD EPYC)."]}}